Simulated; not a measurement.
{"formula": "PtAuAl4", "space_group": "P4/mmm", "property": "Mössbauer parameters", "of": {"nucleus": "197Au"}, "method": {"name": "r²SCAN", "program": "dft", "known_error": "Those of linear gold(I) were 11 to 38% too small, and those of square-planar gold(III) up to 1.9 mm/s off, most of all where the measured one is near zero."}, "notes": ["Spin–orbit coupling is left out, which can move the gradients at and beside Pt and Au. In our tests it moved some heavy elements' by next to nothing, and Bi's in Bi₂Se₃ by over half.", "The line was fitted to shifts from −1.47 to +2.45 mm/s, so one outside that range may be further off."], "values": {"sites": {"Au": {"isomer_shift_mm_per_s": null, "quadrupole_splitting_mm_per_s": -0.46, "Vzz_1e21_V_per_m2": -4.38, "asymmetry": 0, "Vzz_axis": "along c"}}}, "structure": {"cell": {"a": 4.2, "c": 6.004}, "sites": [["Pt", "1a", 0, 0, 0], ["Au", "1d", 0.5, 0.5, 0.5], ["Al", "4i", 0, 0.5, 0.2407]], "relaxed_in": "r²SCAN", "starting_structure": "a calculated one from the Alexandria database"}, "ground_state": {"method": "r²SCAN", "program": "dft", "energy_above_hull_meV_per_atom": 0, "magnetic_order": "none"}, "notes_on_the_results": {"notes": ["The parameters are for atoms at rest. Velocities are for the γ ray of 77.3 keV. The splitting has the sign of eQVzz, for the ground level's tabulated quadrupole moment Q of +547 mb (Stone, IAEA, INDC(NDS)-0833, 2021).", "At Au the isomer shift comes out as +6.10 mm/s.", "At Au, a coarser mesh of k-points changes the quadrupole splitting by 0.09 mm/s.", "By Löwdin's projections in the DFT code, Au's d orbitals hold 9.51 electrons, and dxy + dx²−y² − (dxz + dyz)/2 − dz² is +0.01, with z along the axis of Vzz. These counts move charge from anions to cations, so they compare only between sites with like neighbours, and to about 0.03 electron. A positive imbalance makes Vzz more positive, but uneven p orbitals, which aren't counted, often outweigh it.", "The isomer shift is against a source in Pt, from the density at the nucleus by a straight line that is fitted to the measured shifts of 12 sites. It misses those by nearly a fifth of their range, so the shift isn't given as a value."]}, "run_times": {"this_property": ["r²SCAN single point with electric field gradients (6 atoms, 3,600 k-points): 18 s on 4 vCPUs (Intel Xeon).", "r²SCAN single point with electric field gradients on a coarser k-mesh as a check (6 atoms, 1,694 k-points): 11 s on 4 vCPUs (Intel Xeon).", "r²SCAN single point (6 atoms, 810 k-points): 5 s on 4 vCPUs (AMD EPYC).", "Together these used 2.3 vCPU-minutes."]}}